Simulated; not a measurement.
{"formula": "BaAg6Cl12", "space_group": "R-3", "property": "relaxed structure and formation energy", "method": {"name": "r²SCAN+rVV10", "program": "dft"}, "notes": ["The hull is built from a list of measured and predicted phases of these elements, in the same method. Most of those were relaxed by a learned potential and then loosely by DFT, which in a few left the potential's cell as it was.", "In our tests the cohesive energies of 22 transition metals missed by 0.4 eV per atom on average, and a compound carries its elements' errors in proportion.", "The states at the Fermi level are averaged over about 0.1 eV.", "A label such as Cl1 counts that element's sites, in the structure's order.", "The formation energy is relative to fcc Ag, bcc Ba and Cl₂ molecules.", "Our list of phases has no other structure of this formula, so none was compared."], "caution": "Some of these results are doubtful; see the notes after them.", "values": {"formation_energy_eV_per_atom": -0.975, "energy_above_hull_meV_per_atom": 27, "cohesive_energy_eV_per_atom": 2.92, "band_gap_eV": 0.0, "states_at_fermi_level_per_eV_per_atom": 0.65, "unenhanced_sommerfeld_coefficient_mJ_per_K2_per_mol_of_atoms": 1.53, "density_g_per_cm3": 4.47, "volume_Å3_per_atom": 23.66, "magnetic_order": "none", "dimensions_of_bonding": 3, "is_polar": false, "nearest_neighbours_Å": {"Ag–Cl": 2.48, "Ba–Cl": 3.22}, "neighbours": {"Ag": "6 Cl (4 at 2.48 to 2.52 and 2 at 2.95 to 2.96 Å) [AgCl₆ octahedron, uneven bonds, angles 73 to 116°]", "Ba": "12 Cl (6 at 3.22 and 6 at 3.73 Å) [distorted BaCl₁₂ icosahedron]", "Cl1": "3 Ag (2 at 2.52 and 1 at 2.95 Å, the nearest two 128° apart) and 1 Ba at 3.22 Å", "Cl2": "3 Ag (1 at 2.48, 1 at 2.52 and 1 at 2.96 Å, the nearest two 108° apart) and 1 Ba at 3.73 Å"}, "shortest_distances_of_other_pairs_Å": {"Ag–Ag": 3.89}, "lowest_mixture_of_other_formulas": [{"formula": "Ag3Cl5", "space_group": "C2/m", "share_of_atoms": 0.842, "formation_energy_eV_per_atom": -0.621, "structure_is_by_analogy": true}, {"formula": "BaCl2", "space_group": "Pnma", "share_of_atoms": 0.158, "formation_energy_eV_per_atom": -3.03, "structure_is_from": "the Materials Project"}], "energy_above_that_mixture_meV_per_atom": 27}, "structure": {"cell": {"a": 14.157, "c": 7.771}, "sites": [["Ag", "18f", 0.0199, 0.5079, 0.2482], ["Ba", "3a", 0, 0, 0], ["Cl", "18f", 0.0199, 0.7912, 0.8898], ["Cl", "18f", 0.0313, 0.8364, 0.3483]], "relaxed_in": "r²SCAN+rVV10", "before_relaxation": {"source": "a calculated one from the Alexandria database", "space_group": "R-3", "cell": {"a": 14.645, "c": 8.129}, "sites": [["Ag", "18f", 0.0069, 0.4991, 0.2442], ["Ba", "3a", 0, 0, 0], ["Cl", "18f", 0.0201, 0.8016, 0.8917], ["Cl", "18f", 0.0276, 0.817, 0.374]]}}, "notes_on_the_results": {"notes": ["DFT reaches this structure both by itself and after a learned potential has taken the relaxation's first steps. No distortion of lower symmetry was looked for, except any that an order of spins or orbitals brings, so the crystal may be unstable against one.", "Through its 6 Cl, Ag shares a face with 1 Ba, edges with 2 Ag and 1 Ba, and corners with 8 Ag (Ag–Cl–Ag 108 to 128°) and 1 Ba. Through its 12 Cl, Ba shares faces with 6 Ag, edges with 6 Ag, and corners with 6 Ag.", "No lower state came from starting with parallel or opposed spins. The first, coarse run had moments, which died in the relaxation.", "By the formula's charges, there are holes on its Ag or its anions, which r²SCAN+rVV10 may spread too far. So the real crystal may have moments or a gap, as most other salts with such holes do in our calculations."], "on_the_method": {"known_error": "On compounds with a large volume per atom in our tests, it missed measured formation enthalpies by 0.06 eV per atom and volumes by 1.7% on average. Its competing phases and elements may have used any of our builds. Put on one zero, their energies agreed within 0.13 meV per atom in nine of ten, but about one magnetic run in fifty ended in another state."}}, "run_times": {"relaxation_and_ground_state": ["The learned potential PET-MAD, first guess at the structure, which DFT may not use (19 atoms): 13 s on 4 vCPUs (AMD EPYC).", "r²SCAN+rVV10 single point, 16 runs: from 8 s (19 atoms, 3×3×3 k-mesh, spin-polarised) to 36 s (19 atoms, 54 k-points, spin-polarised, light settings) on 16 vCPUs, summing to 4.7 min.", "r²SCAN+rVV10 single point (19 atoms, 54 k-points, light settings): 32 s on 4 vCPUs (Intel Xeon).", "r²SCAN+rVV10 relaxation, 3 runs (19 atoms, 7 steps): from 15 s (32 k-points) to 62 s (112 k-points, spin-polarised) on 16 vCPUs (Intel Xeon), summing to 2.1 min.", "r²SCAN+rVV10 single point with band energies (19 atoms, 5×5×5 k-mesh, bands at 107 k-points): 33 s on 16 vCPUs (Intel Xeon).", "Together these used 2.0 vCPU-hours."]}}